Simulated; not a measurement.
{"formula": "UCoGe", "space_group": "P6_3/mmc", "property": "Bader charges", "method": {"name": "r²SCAN, with Bader's analysis of the density", "program": "our DFT code", "known_error": "In our tests on over 100 crystals, our DFT code's and VASP's mean charges of an element differed by 0.01 e in the median, and by about 0.3 e at most, in perchlorates, where our DFT code's match a calculation with all the electrons."}, "notes": ["A Bader charge is not an oxidation state: in a salt it's usually smaller, and in an alloy it also counts how the atoms share the space.", "Our own script averages the atoms' charges, and gives any maximum of the density on a bond between two like atoms of a non-metal or metalloid to those atoms.", "Electrons between the atoms, as in an electride, count as an atom's unless the density has a maximum there.", "The values leave out spin–orbit coupling.", "The remaining notes are on the crystal's structure and ground state.", "A real form can lie above another if it is made at high pressure or temperature. DFT can also misrank two forms, as r²SCAN puts rutile above anatase, and hcp Co above bcc.", "r²SCAN puts the magnetic metals Cr, Fe and Co too low in energy beside many of their compounds, so one that has been made can seem unstable, most of all where that element is among its competing phases.", "A partly filled 5f shell has several states in r²SCAN, and a calculation can end in one that is up to 0.1 eV per atom above the lowest, with another gap and another ranking of the magnetic orders. In our tests, r²SCAN's volumes for metals with moments on uranium ran from 4% too small to 7% too large.", "DFT can miss strong correlation in the 5f bands of uranium, so the real states at the Fermi level may be quite different.", "r²SCAN can give a metal moments that are too large, or that the real one lacks, and can choose the wrong order."], "caution": "The crystal's structure or ground state is in some doubt; see the notes after the results.", "values": {"mean_charges_e": {"U": 1.42, "Co": -0.48, "Ge": -0.94}, "mean_basin_volumes_Å3": {"U": 20.1, "Co": 14.9, "Ge": 19.0}}, "structure": {"cell": {"a": 4.222, "c": 6.988}, "sites": [["U", "2a", 0, 0, 0], ["Co", "2c", "1/3", "2/3", 0.25], ["Ge", "2d", "1/3", "2/3", 0.75]], "relaxed_in": "r²SCAN", "starting_structure": "a calculated one from the Materials Project"}, "ground_state": {"method": "r²SCAN", "program": "our DFT code", "energy_above_hull_meV_per_atom": 12, "magnetic_order": "ferrimagnetic"}, "notes_on_the_results": {"notes": ["The remaining notes are on the crystal's structure and ground state.", "The crystal lies 12 meV per atom above another structure of this formula, one from the Materials Project in space group Pnma.", "The ground state's moments on uranium are the spins alone, without the orbital moments that spin–orbit coupling brings. The real moments on uranium, and their order, may be quite different, and in many such metals they vanish."]}, "run_times": {"this_property": ["Our DFT code, r²SCAN single point with Bader charges (6 atoms, 1,008 k-points, spin-polarised): 75 s on 4 vCPUs (AMD EPYC)."]}}